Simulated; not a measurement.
{"formula": "Eu3(BO3)2F3", "space_group": "C2/c", "property": "effective masses", "method": {"name": "r²SCAN without spin–orbit coupling or phonons, as the bare bands' conductivity masses, averaged over each edge's carriers at 300 K", "program": "The DFT code and BoltzTraP2 26.3.1"}, "notes": ["A carrier's mass is the harmonic mean over directions.", "The distance to the next band is the least at one k-point, among the states within 0.1 eV of the edge.", "A density-of-states mass is that of one band with both spins which would hold as many carriers.", "Spin–orbit coupling on its heavy atoms can change the masses markedly.", "The moments are held in their order, which a real crystal may have lost at 300 K. Another order, even of nearly the same energy, can halve or double a heavy mass.", "Values are capped at 50 mₑ. A heavier mass is only rough, and the interpolation's noise can make it far too light.", "Coordinates of k are in the reciprocal axes of the conventional cell.", "The remaining notes are on the crystal's structure and ground state.", "r²SCAN puts Eu's filled 4f levels too high, which narrows the gap of a compound of divalent Eu or closes it, and its volume can be 5% too small. It also binds trivalent Eu too weakly, by about 0.6 eV for each Eu atom beyond its usual error, in our test against measurement.", "Beside the open 4f shell of trivalent Ce, Eu or Yb, the gap in r²SCAN usually opens at the 4f levels, and was 4 to 8 times too narrow in our tests on five oxides.", "r²SCAN can choose the wrong magnetic order, or give one to a crystal that really has none."], "caution": "Some of these results are doubtful; see the notes after them.", "values": {"electron_mass_mₑ": "over 50", "electron_masses_by_direction_mₑ": {"at 4° from a": 34, "along b": "over 50", "at 4° from the normal to the ab plane": "over 50"}, "electron_density_of_states_mass_mₑ": 18, "effective_density_of_conduction_states_at_300_K_per_cm3": 2e+21, "conduction_bottom_at": "Γ", "distance_to_the_next_conduction_band_of_its_spin_eV": 0.0, "distance_to_the_conduction_bottom_of_the_other_spin_eV": 3.87, "hole_mass_mₑ": 19, "hole_masses_by_direction_mₑ": {"at 2° from c": 10, "along b": 21, "at 2° from the normal to the bc plane": "over 50"}, "hole_density_of_states_mass_mₑ": 15, "effective_density_of_valence_states_at_300_K_per_cm3": 1.5e+21, "valence_top_at": "near k = (0.88, 0, −0.19)", "distance_to_the_next_valence_band_of_its_spin_eV": 0.0, "distance_to_the_valence_top_of_the_other_spin_eV": 0.36}, "structure": {"cell": {"a": 12.878, "b": 6.278, "c": 8.272, "beta": 97.67}, "sites": [["Eu", "4e", 0, 0.1048, 0.25], ["Eu", "8f", 0.1744, 0.3941, 0.68], ["B", "8f", 0.1797, 0.0944, 0.0222], ["O", "8f", 0.1507, 0.2264, 0.1408], ["O", "8f", 0.146, 0.1123, 0.859], ["O", "8f", 0.2416, 0.4478, 0.4274], ["F", "4e", 0, 0.4813, 0.25], ["F", "8f", 0.0524, 0.1799, 0.5338]], "relaxed_in": "r²SCAN", "starting_structure": "a calculated one from the Materials Project"}, "ground_state": {"method": "r²SCAN", "program": "dft", "energy_above_hull_meV_per_atom": 31, "magnetic_order": "ferromagnetic"}, "notes_on_the_results": {"notes": ["Electrons, whose edge lies at Γ: 33.9 mₑ at 4° from a, 120 along b and 210 at 4° from the normal to the ab plane, with a harmonic mean of 71. Their density-of-states mass, that of one band with both spins which would hold as many carriers as all their valleys do, is 18.4 mₑ. At the edge's own wavevector, the next band of its spin lies 0.02 eV higher. Among the states within 0.1 eV of the edge, that vertical distance falls to zero. The other spin's edge lies about 3.87 eV higher.", "Holes, whose edge lies at a point near k = (0.88, 0, −0.19): 10.4 mₑ at 2° from c, 21.3 along b and 59 at 2° from the normal to the bc plane, with a harmonic mean of 18.8. Their density-of-states mass, that of one band with both spins which would hold as many carriers as all their valleys do, is 15.4 mₑ. At the edge's own wavevector, the next band of its spin lies 0.15 eV lower. Among the states within 0.1 eV of the edge, that vertical distance falls to zero. The other spin's edge lies about 0.36 eV lower.", "HSE06 puts the valence top at zone-boundary point k = (1, 0, 0), so the holes' masses may differ from these.", "The gap of these bands, 0.22 eV, is well under HSE06's, 2.88, so their edges may be other states than the real ones, or have other shapes.", "The remaining notes are on the crystal's structure and ground state.", "Its Eu has a moment of about 6 μB, which marks it as trivalent, or nearly so. The real trivalent ion has no moment in its ground state, since its orbital moment, which is left out here, cancels its spin. r²SCAN also puts its one empty majority-spin 4f level at or just above the Fermi level, which closes any real gap or makes it far too narrow."], "on_the_method": {"known_error": "We have no test on magnets or on bands as narrow as its electrons' and holes', whose masses depend strongly on the functional, and whose real carriers often hop as small polarons."}}, "run_times": {"this_property": ["r²SCAN single point with band energies, 9 runs (28 atoms, 120 k-points, spin-polarised): from 14 s (bands at 1 k-point) to 1.7 min (bands at 160 k-points) on 16 vCPUs, summing to 9.9 min.", "BoltzTraP2, band interpolation and Boltzmann transport (28 atoms, 17 bands, 472 irreducible k-points): 9 s on 4 vCPUs (AMD EPYC).", "Together these used 2.6 vCPU-hours."]}}